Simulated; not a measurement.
{"series": "Guests making the same hops into vacancies of amorphous Ta₄N, in which only the guest changes", "guest": "Na", "host": "amorphous Ta₄N", "what": "One Na atom on a site of Ta, hopping into a vacancy of that site's element beside it. A real glass needn't diffuse by vacancies, which can close up, above all when it's warm.", "method": "Plane-wave PAW DFT in our DFT code, in neutral cells at the host's own lattice, with a Gaussian smearing of 0.1 eV and no vibrational terms. r²SCAN relaxed the atoms to about 0.025 eV/Å, and ran climbing-image elastic bands to 0.06, at the one k-point (¼, ¼, ¼) and without the program's default test that a top has only one unstable direction. Its energies are single points with a search for lower electronic states, on a shifted 2×2×2 mesh, with a smooth cutoff centred on 510 eV, and are extrapolated to no smearing. PBEsol and RPBE have the same structures, scaled to the host's volume in that functional, with no relaxation or search of their own, so a very low barrier can come out negative. They start from r²SCAN's state, or for a foreign guest from V to Ni afresh, with a moment on it.", "search": "The learned potential PET-MAD-S 1.6 tried 24 random vacancies, each with up to three of its nearest like atoms. 21 stayed open at both ends of a hop with a barrier, and each took its easiest such hop. r²SCAN ran 12 of them for the host's own atom, and these are among those that it confirmed. So they aren't a fair sample of all its sites, and probably favour that atom over a guest. A guest starts from that atom's band. The potential also relaxed three bowed paths for it, and r²SCAN ran the lowest that went another way, if that was about as low. Other neighbours' hops, and the vacancy's way back round the guest, weren't tried.", "definitions": "The substitution energy is that of exchanging a host atom for the guest, with both elements as reservoirs. It and the binding count from any lower state to which the host relaxed once its atom was put back (host_settled_by_eV). A vacancy's formation energy is against its own element too. The binding is positive where the guest makes the vacancy cheaper to form. The barrier is the path's top over its start. The activation over the host's own atom is the guest's barrier, less that atom's on the same hop and less the binding. An element's reference is its crystal, relaxed in each functional: body-centred cubic Na; body-centred cubic Ta. A rate is (kT/h) exp(−barrier/kT), with that prefactor assumed, for a guest that is already at the start. It ignores the hop back, and so is no rate of diffusion. Neighbours lie within 0.45 Å of the sum of the two covalent radii. Charges and volumes are Bader's, and are null where the program warned of unstable basins at or beside the guest, and for Be, whose charges proved erratic. Moments are Hirshfeld's, and in a host that is otherwise no magnet a small one on the cell alone may be an artefact. atoms_near lists those within 3.6 Å of the guest, by their x, y and z from it in Å. band is at the one k-point, and gives each image's distance of the guest from its start in Å, and its energy in eV. Of the other bands, an unfinished one was usually stopped as too high, so its top is no saddle, and one to no well ends under 0.05 eV below its top. band's_warnings are the program's own codes. estimated_change_at_a_relaxed_volume_eV comes from the pressures and the bulk modulus, and isn't included in any value.", "lab_check": "This sort of host hasn't been checked. In metallic glasses, changes between guests in the main method's mean activation over the host's own atom missed those in measured activation energies of diffusion by 105% of their size.", "known_errors": "Sites differ, and one guest's barriers in one host scatter by a median 60% of their mean. A missed path leaves a barrier too high. Twice as many bowed paths from another seed moved 48 barriers by a mean of 0.000 eV (0.0% of their mean size). Going from the one k-point to the mesh moved 1309 barriers of voids and vacancies by a mean of 0.05 eV (5% of their mean size), and a 3×3×3 mesh then moved 16 voids' barriers by a mean of 0.02 eV (1% of their mean size). VASP's r²SCAN, on the same structures, differed from 23 barriers by a mean of 0.005 eV (0.5% of their mean size). The test of a top's order left 13 voids' barriers unchanged, 12 of them in metallic glasses. Three more, in trial cells of nitrides, gave no comparison, as the repeat found a lower start. No larger cell was tried.", "the_host": {"cells": "3 periodic cells with no surface, chosen from four or five for a low energy and no strong Bragg peak, though so small a cell can be partly ordered or demixed. Learned potentials quenched them from the melt (NEP89, under 1 GPa, at about 200 K/ps; PET-MAD-S 1.6 at about 300 K/ps), with springs to keep hot anions from pairing. The learned PET-MAD-S 1.6 annealed each briefly and kept whichever of 650 or more local disturbances, swaps of unlike atoms among them, lowered it, and r²SCAN relaxed it to about zero stress. Such a glass can still settle further, and a deposited film can be more porous, less pure or crystalline.", "atoms_in_a_cell": {"N": 20, "Ta": 80}, "in_r²SCAN_without_spin": {"density_g_cm3": 15.5, "one_cell's_rough_bulk_modulus_GPa": 220, "states_at_the_Fermi_level_per_eV_and_atom": 0.56, "mean_Bader_charges_e": {"N": -1.79, "Ta": 0.45}}}, "over_the_hops": {"on_Ta_sites": {"substitution_energy_eV": {"count": 4, "mean": {"r²SCAN": 2.75, "PBEsol": 2.84, "RPBE": 2.74}, "r²SCAN's_range": [2.47, 3.04], "r²SCAN's_standard_error": 0.12, "methods'_agreement_beyond_0.05_eV": {"on_each_member's_sign": {"agree": 4, "disagree": 0}, "on_each_pair's_order": {"agree": 5, "disagree": 0, "too_close_to_tell": 1}}}, "binding_to_the_vacancy_eV": {"count": 1, "mean": {"r²SCAN": -0.13, "PBEsol": -0.14, "RPBE": -0.1}, "methods'_agreement_beyond_0.05_eV": {"on_each_member's_sign": {"agree": 1, "disagree": 0}}}, "barrier_eV": {"count": 1, "mean": {"r²SCAN": 0.17, "PBEsol": 0.2, "RPBE": 0.21}, "methods'_agreement_beyond_0.05_eV": {"on_each_member's_sign": {"agree": 1, "disagree": 0}}}, "activation_over_the_host's_own_atom_eV": {"count": 1, "mean": {"r²SCAN": -1.26, "PBEsol": -1.13, "RPBE": -1.19}, "methods'_agreement_beyond_0.05_eV": {"on_each_member's_sign": {"agree": 1, "disagree": 0}}}}}, "hops": [{"hop": 1, "cell": 1, "between_sites_of": "Ta", "barrier_eV": {"r²SCAN": 0.17, "PBEsol": 0.2, "RPBE": 0.21}, "end_over_start_eV": {"r²SCAN": -0.4, "PBEsol": -0.41, "RPBE": -0.34}, "substitution_energy_eV": {"r²SCAN": 2.78, "PBEsol": 2.83, "RPBE": 2.69}, "binding_to_the_vacancy_eV": {"r²SCAN": -0.13, "PBEsol": -0.14, "RPBE": -0.1}, "activation_over_the_host's_own_atom_eV": {"r²SCAN": -1.26, "PBEsol": -1.13, "RPBE": -1.19}, "barrier_of_the_host's_own_atom_eV": {"r²SCAN": 1.56, "PBEsol": 1.47, "RPBE": 1.51}, "vacancy's_formation_energy_with_no_guest_eV": {"r²SCAN": 3.41, "PBEsol": 3.53, "RPBE": 2.99}, "log10_of_the_hop's_rate_per_s": {"100 °C": {"r²SCAN": 10.6, "PBEsol": 10.2, "RPBE": 10.0, "spread": 0.6}, "400 °C": {"r²SCAN": 11.9, "PBEsol": 11.7, "RPBE": 11.5, "spread": 0.4}}, "in_r²SCAN": {"with_no_vacancy": {"distance_from_the_site_Å": 0.2, "neighbours": {"N": {"count": 2, "shortest_Å": 2.32, "mean_Å": 2.39}, "Ta": {"count": 13, "shortest_Å": 2.84, "mean_Å": 3.16}}, "charge_e": 0.75, "volume_Å³": 7.1, "moment_μB": 0.0}, "at_the_start": {"neighbours": {"N": {"count": 2, "shortest_Å": 2.24, "mean_Å": 2.3}, "Ta": {"count": 12, "shortest_Å": 2.93, "mean_Å": 3.22}}, "charge_e": 0.77, "volume_Å³": 7.5, "moment_μB": 0.0, "atoms_near": "N -1.95 1.01 -0.46; N -0.31 -0.92 -2.15; Ta 1.34 2.39 1.02; Ta 2.01 -2.08 0.59; Ta -2.31 -0.61 -1.75; Ta 2.90 0.69 -0.69; Ta -1.42 2.78 0.62; Ta -2.94 0.31 1.22; Ta -0.52 1.31 2.90; Ta 1.75 -1.19 -2.47; Ta -0.36 -2.89 -1.53; N 1.92 0.96 -2.55; Ta 0.05 -1.90 2.85; Ta -1.52 -3.04 0.97"}, "at_the_top": {"neighbours": {"N": {"count": 3, "shortest_Å": 2.16, "mean_Å": 2.33}, "Ta": {"count": 10, "shortest_Å": 2.8, "mean_Å": 3.26}}, "charge_e": 0.8, "volume_Å³": 7.5, "moment_μB": 0.0, "atoms_near": "N -2.11 0.45 0.20; N -0.46 -1.51 -1.54; N 1.78 0.39 -1.88; Ta 1.22 1.88 1.69; Ta 2.82 0.14 -0.04; Ta -2.46 -1.18 -1.09; Ta 1.64 -1.78 -1.84; Ta -1.59 2.27 1.33; Ta 1.82 -2.58 1.22; Ta -3.05 -0.26 1.87; Ta -0.49 -3.45 -0.88"}, "moving_most_across_the_top": "the guest", "at_the_end": {"neighbours": {"N": {"count": 3, "shortest_Å": 2.27, "mean_Å": 2.31}, "Ta": {"count": 13, "shortest_Å": 2.96, "mean_Å": 3.28}}, "charge_e": 0.8, "volume_Å³": 7.3, "moment_μB": 0.0}, "jump_Å": 2.24, "neighbours_left_behind": 7, "other_atoms_that_moved_over_1_Å": [], "band": [[0.0, 0.0], [0.5, 0.12], [0.9, 0.17], [1.2, 0.09], [1.6, -0.09], [1.9, -0.29], [2.2, -0.39]], "moved_with_spin": false, "rise_in_the_cell's_pressure_from_start_to_top_GPa": 0.0, "estimated_change_at_a_relaxed_volume_eV": {"barrier": 0.0}}}, {"hop": 2, "cell": 1, "between_sites_of": "Ta", "no_barrier": "From both sites the guest relaxed to within 1 Å of one place, so it makes no hop between them.", "no_binding": "The guest's places with and without the vacancy are 1.0 Å apart, so the difference between two sites might count as binding.", "substitution_energy_eV": {"r²SCAN": 2.47, "PBEsol": 2.6, "RPBE": 2.52}, "barrier_of_the_host's_own_atom_eV": {"r²SCAN": 0.37, "PBEsol": 0.37, "RPBE": 0.33}, "vacancy's_formation_energy_with_no_guest_eV": {"r²SCAN": 1.6, "PBEsol": 1.64, "RPBE": 1.47}, "in_r²SCAN": {"with_no_vacancy": {"distance_from_the_site_Å": 0.2, "neighbours": {"N": {"count": 2, "shortest_Å": 2.3, "mean_Å": 2.33}, "Ta": {"count": 12, "shortest_Å": 2.67, "mean_Å": 3.1}}, "charge_e": 0.73, "volume_Å³": 6.8, "moment_μB": 0.0}, "at_the_start": {"neighbours": {"N": {"count": 2, "shortest_Å": 2.32, "mean_Å": 2.53}, "Ta": {"count": 12, "shortest_Å": 2.92, "mean_Å": 3.22}}, "charge_e": 0.77, "volume_Å³": 7.9, "moment_μB": 0.0, "atoms_near": "N -2.07 0.24 -1.03; N 0.32 2.25 -1.51; Ta -2.27 -1.76 -0.55; Ta 0.68 2.85 0.64; Ta 2.76 0.81 1.08; Ta 2.58 -1.51 -0.77; Ta -1.76 2.29 -1.36; Ta 0.65 1.11 2.97; Ta -0.44 -3.01 1.15; Ta 2.23 1.58 -1.87; Ta 1.70 -1.55 2.44; Ta -0.14 -2.49 -2.29; Ta -3.25 0.71 0.68; Ta -1.58 -0.41 -3.01"}}}, {"hop": 3, "cell": 2, "between_sites_of": "Ta", "no_barrier": "From both sites the guest relaxed to within 1 Å of one place, so it makes no hop between them.", "no_binding": "The guest's places with and without the vacancy are 2.8 Å apart, so the difference between two sites would count as binding.", "doubts": ["At the start, the guest lies over 1 Å from its place in the hop of the host's own atom."], "substitution_energy_eV": {"r²SCAN": 2.69, "PBEsol": 2.83, "RPBE": 2.67}, "barrier_of_the_host's_own_atom_eV": {"r²SCAN": 0.56, "PBEsol": 0.56, "RPBE": 0.53}, "vacancy's_formation_energy_with_no_guest_eV": {"PBEsol": 4.45, "RPBE": 4.03}, "in_r²SCAN": {"with_no_vacancy": {"distance_from_the_site_Å": 0.2, "neighbours": {"N": {"count": 2, "shortest_Å": 2.27, "mean_Å": 2.5}, "Ta": {"count": 12, "shortest_Å": 2.82, "mean_Å": 3.15}}, "charge_e": 0.73, "volume_Å³": 7.1, "moment_μB": 0.0}, "at_the_start": {"neighbours": {"N": {"count": 2, "shortest_Å": 2.2, "mean_Å": 2.32}, "Ta": {"count": 12, "shortest_Å": 2.98, "mean_Å": 3.15}}, "charge_e": 0.75, "volume_Å³": 7.4, "moment_μB": 0.0, "atoms_near": "N 0.37 -2.10 0.57; N 1.53 -0.39 -1.85; Ta 2.11 1.43 1.53; Ta -2.61 -0.52 -1.41; Ta -2.52 1.62 0.39; Ta 2.12 -1.45 1.61; Ta -1.17 1.90 -2.09; Ta -0.07 3.09 0.31; Ta 1.73 1.83 -1.87; Ta -1.44 -2.82 -0.28; Ta 1.55 -2.56 -1.31; Ta 0.08 -0.53 -3.24; Ta -0.83 -1.79 2.63; Ta 3.32 -0.31 -0.93"}}}, {"hop": 4, "cell": 3, "between_sites_of": "Ta", "no_barrier": "From both sites the guest relaxed to within 1 Å of one place, so it makes no hop between them.", "no_binding": "The guest's places with and without the vacancy are 2.5 Å apart, so the difference between two sites would count as binding.", "doubts": ["At the start, the guest lies over 1 Å from its place in the hop of the host's own atom."], "substitution_energy_eV": {"r²SCAN": 3.04, "PBEsol": 3.11, "RPBE": 3.08}, "barrier_of_the_host's_own_atom_eV": {"r²SCAN": 0.63, "PBEsol": 0.56, "RPBE": 0.64}, "vacancy's_formation_energy_with_no_guest_eV": {"r²SCAN": 2.87, "PBEsol": 2.98, "RPBE": 2.57}, "in_r²SCAN": {"with_no_vacancy": {"distance_from_the_site_Å": 0.2, "neighbours": {"N": {"count": 2, "shortest_Å": 2.1, "mean_Å": 2.11}, "Ta": {"count": 10, "shortest_Å": 2.61, "mean_Å": 2.93}}, "charge_e": 0.72, "volume_Å³": 6.2, "moment_μB": 0.0}, "at_the_start": {"neighbours": {"N": {"count": 2, "shortest_Å": 2.25, "mean_Å": 2.39}, "Ta": {"count": 12, "shortest_Å": 2.94, "mean_Å": 3.24}}, "charge_e": 0.78, "volume_Å³": 7.8, "moment_μB": 0.0, "atoms_near": "N 0.35 -2.17 0.49; N -0.78 1.38 -1.98; Ta -1.17 2.66 -0.44; Ta -1.77 -2.41 0.46; Ta 1.72 2.56 0.18; Ta 1.21 -2.04 -2.03; Ta -0.42 2.05 2.42; Ta -1.00 -0.35 -3.03; Ta 2.55 -1.92 0.69; Ta 2.06 0.52 2.48; Ta 1.22 1.86 -2.47; N -3.25 -0.73 -0.11; N -1.75 0.43 2.89; Ta -3.06 0.84 1.33; Ta 3.34 0.10 -0.95; Ta 0.56 -2.26 2.73"}}}], "run_times": ["r²SCAN relaxations and elastic bands in our DFT code, for a hop into a vacancy, 7 runs (99 atoms): 19 to 48 s each on one H100.", "searches for lower electronic states, and single points in r²SCAN, PBEsol and RPBE, in our DFT code, 6 runs (99 to 100 atoms): 51 to 147 s each on one H200.", "a search for paths on the learned potential PET-MAD-S 1.6, 4 runs (99 atoms): 31 to 287 s each on 4 vCPUs (Intel Xeon).", "searches for lower electronic states, and single points in r²SCAN, PBEsol and RPBE, in our DFT code, 9 runs (99 to 100 atoms): 54 to 150 s each on one H100.", "r²SCAN relaxations in our DFT code, of a guest on the host's site, 4 runs (100 atoms): 386 to 780 s each on 8 vCPUs (Intel Xeon).", "r²SCAN relaxations and elastic bands in our DFT code, for a hop into a vacancy (99 atoms): 36 s on one H200.", "r²SCAN relaxation of an element's crystal in our DFT code, 2 runs (1 atoms): 8 to 11 s each on 8 vCPUs (AMD EPYC).", "PBEsol relaxation of an element's crystal in our DFT code, 2 runs (1 atoms): 6 to 8 s each on 8 vCPUs (AMD EPYC).", "RPBE relaxation of an element's crystal in our DFT code, 2 runs (1 atoms): 7 to 9 s each on 8 vCPUs (AMD EPYC)."]}